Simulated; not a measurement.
{"step": "Si• + H₂ → Si–H + H", "site": "a dangling bond on Si, backed by three C", "place": "0.8 Å into the 4H-SiC from interface 1, 4H-SiC(11-20) under SiO₂", "stack": "SiO₂ on 4H-SiC(11-20)", "series": ["the step X• + H₂ → X–H + H (X is the site's own atom), at the dangling bonds in a stack of SiO₂ on 4H-SiC(11-20)"], "model": "The clean cell has 247 atoms and is 10.7 × 10.1 Å in the plane. It repeats 15 Å of 4H-SiC and 11 Å of amorphous SiO₂, with no vacuum. In the plane the 4H-SiC has r²SCAN's lattice constant (a = 3.078 Å). The film is one small, fully bonded network of about 2.2 g/cm³, which stands in for the glass. Interface 1 has seven Si–O, four C–Si and three C–O bonds to the film. Interface 2 has seven Si–O, five C–Si and two C–O bonds to the film. The cell is one of 48 networks that were annealed by switching bonds under a model of springs, with four H atoms on chosen sorts of site. The learned potential PET-MAD relaxed the lowest, and r²SCAN chose among eight for a low energy, a clean gap, a small field in the channel and a usual density. The cell was aged until 47 anneals and pushes with PET-MAD proposed nothing that r²SCAN put 0.01 eV lower. r²SCAN then relaxed its atoms and its period. A real interface has many local structures, and this is only one.", "method": "Plane-wave PAW DFT in our DFT code, with waves that fade out about a cutoff of 510 eV and end at 561, the one k-point (¼, ¼, ¼) and 0.01 eV of Gaussian smearing. A model of springs sketched routes for this step, with its possible partners and the sides from which they meet. A learned potential followed those, and proposed 2 routes. The meta-GGA r²SCAN took a single point at each one's top, and relaxed the ends of each, with all atoms free in a fixed lattice. It ran a climbing-image nudged elastic band of five inner images on 1 of them. The screened hybrid HSE06 then relaxed that route's ends and band again. The values in the double range-separated hybrid HISS and the long-range corrected hybrid LC-ωPBE are single points on HSE06's structures. The values in r²SCAN+rVV10 and the GGA RPBE are single points on r²SCAN's structures. The periodic images of each stage's fitted dipole are removed by this study's own model of layered dielectrics. Every functional's start, top and end were solved with a search for lower electronic states. This is one step at one site of one model, and another mechanism can be lower. The energies have no vibrations, tunnelling or temperature.", "known_errors": "Against 10 measured activation energies of H₂'s reaction with dangling bonds and of the H's loss, with zero-point terms, HSE06 was 0.35 eV off on average (16% of their size). That missed our marks, but beat predicting no change between like cases. The others' mean misses were: HISS 0.36 eV (17%), r²SCAN 0.39 eV (18%). At the Si and Ge of a channel, its barriers counted from H₂ in the gas were on average 0.33 eV too low (21%), and its energies to free an H atom 0.48 eV too high (18%). Some of the measured barriers count from H₂ dissolved in the oxide, which could move that first error by 0.1 eV (6%) either way. Those are all in Si, SiGe, SiC or SiO₂, and no other material's, passivant's or step's energy was checked. In 162 cases drawn at random, a wider search from another seed found a top over 0.1 eV lower in r²SCAN for 11, by up to 1.05 eV (65% of its barrier). In 124 cases, VASP's r²SCAN barrier on the same structures differed by 0.01 eV on average (0.9%). A site alone was relaxed once from the clean stack's structure, with no search for lower forms. ", "notes": ["In r²SCAN the end lies under 0.03 eV below the top, and so is hardly a minimum."], "conventions": "The reaction energy is the end's less the start's. Each is this route's own local minimum, with the reactants or the products side by side, and their lowest form can lie well under it. Atoms keep their numbers in the clean stack, but for added ones and the site's own H, which follow those, and z runs across the layers. Each near atom is given in one periodic image, so a bond may cross the cell's edge. An IAO charge is an atom's charge in our DFT code's intrinsic atomic orbitals.", "bonds_in_HSE06": {"broken": ["H248–H249"], "formed": ["Si149–H248"]}, "barrier_eV": {"HSE06": 0.7, "HISS": 0.68, "LC-ωPBE": 0.67, "r²SCAN": 0.67, "r²SCAN+rVV10": 0.66, "RPBE": 0.78}, "reverse_barrier_eV": {"HSE06": 0.07, "HISS": 0.13, "LC-ωPBE": 0.17, "r²SCAN": 0.02, "r²SCAN+rVV10": 0.02, "RPBE": 0.0}, "reaction_energy_eV": {"HSE06": 0.63, "HISS": 0.55, "LC-ωPBE": 0.5, "r²SCAN": 0.65, "r²SCAN+rVV10": 0.64, "RPBE": 0.77}, "eV over the neutral dangling bond alone and H₂ in the gas": {"start": {"HSE06": 0.12, "HISS": 0.08, "LC-ωPBE": 0.12, "r²SCAN": 0.06, "r²SCAN+rVV10": -0.04, "RPBE": 0.37}, "top": {"HSE06": 0.81, "HISS": 0.76, "LC-ωPBE": 0.79, "r²SCAN": 0.73, "r²SCAN+rVV10": 0.62, "RPBE": 1.15}, "end": {"HSE06": 0.74, "HISS": 0.63, "LC-ωPBE": 0.62, "r²SCAN": 0.71, "r²SCAN+rVV10": 0.59, "RPBE": 1.14}}, "eV over the neutral passivated site alone and a free H atom": {"start": {"HSE06": -0.55, "HISS": -0.49, "LC-ωPBE": -0.42, "r²SCAN": -0.71, "r²SCAN+rVV10": -0.78, "RPBE": -0.55}, "top": {"HSE06": 0.15, "HISS": 0.19, "LC-ωPBE": 0.24, "r²SCAN": -0.04, "r²SCAN+rVV10": -0.12, "RPBE": 0.22}, "end": {"HSE06": 0.08, "HISS": 0.06, "LC-ωPBE": 0.08, "r²SCAN": -0.06, "r²SCAN+rVV10": -0.14, "RPBE": 0.22}}, "reaction_energy_between_the_separated_parts_eV": {"HSE06": 0.66, "HISS": 0.57, "LC-ωPBE": 0.55, "r²SCAN": 0.77, "r²SCAN+rVV10": 0.74, "RPBE": 0.92}, "agreement_of_the_functionals": {"spread_of_the_barrier": "0.12 eV, or 17% of HSE06's barrier", "all_give_the_reaction_energy_one_sign": true}, "paths": {"HSE06": {"distance_along_it_angstrom": [0.0, 0.65, 1.42, 1.98, 2.95, 3.68, 4.7], "uncorrected_energy_eV": [0.0, 0.03, 0.0, 0.01, 0.14, 0.7, 0.63], "lengths_angstrom": {"Si149–H248": [3.39, 3.18, 3.4, 3.09, 2.26, 1.54, 1.48], "H248–H249": [0.74, 0.74, 0.74, 0.74, 0.76, 1.33, 2.29]}}, "r²SCAN": {"distance_along_it_angstrom": [0.0, 0.62, 1.15, 2.45, 2.58, 3.19, 4.17], "uncorrected_energy_eV": [0.0, 0.0, 0.02, 0.16, 0.2, 0.67, 0.65], "lengths_angstrom": {"Si149–H248": [3.57, 3.45, 3.08, 2.22, 2.14, 1.52, 1.48], "H248–H249": [0.74, 0.74, 0.74, 0.76, 0.76, 1.42, 2.28]}}}, "hydrogen's_vibrations_in_r²SCAN": {"moving_atoms_with_all_others_held": ["H248", "H249"], "harmonic_modes_per_cm": {"start": [107, 223, 326, 336, 425, 4425], "top": ["370i", 263, 320, 824, 831, 1703], "end": [133, 248, 376, 771, 835, 2205], "H₂ in the gas": [4437]}, "zero_point_energy_to_add_eV": {"barrier": {"H": -0.118, "D": -0.083}, "top_over_H₂_in_the_gas": {"H": -0.03, "D": -0.02}, "reverse_barrier": {"H": -0.039, "D": -0.028}, "reaction_energy": {"H": -0.079, "D": -0.056}}}, "rates": {"about": "Estimates as (kT/h) exp(−barrier/kT), with any zero-point term above, and with no entropy or tunnelling. They are for atoms that already lie as at that end, so the supply of a reactant isn't in them. A barrier under 0.15 eV has none, nor has a path with no top between its ends, or an end that is held or that lies over a dip. The isotope ratio is from the harmonic partition functions of the modes above. An error of 0.1 eV is a factor of 18 at 125 °C, and of 6 at 400 °C.", "forward at 125 °C": {"log10_per_second": {"HSE06": 5.6, "HISS": 5.8, "LC-ωPBE": 5.9, "r²SCAN": 5.9, "r²SCAN+rVV10": 6.1, "RPBE": 4.5}, "spread_in_decades": 1.6, "rate_over_that_with_D_for_every_moving_H": 4.5}, "forward at 400 °C": {"log10_per_second": {"HSE06": 8.8, "HISS": 8.9, "LC-ωPBE": 9.0, "r²SCAN": 9.0, "r²SCAN+rVV10": 9.1, "RPBE": 8.2}, "spread_in_decades": 0.9, "rate_over_that_with_D_for_every_moving_H": 2.9}}, "electrons_in_HSE06": {"gap of 4H-SiC, eV": 3.13, "start": {"iao_charges": {"H248": 0.0, "H249": 0.0, "Si149": 0.8}, "hirshfeld_spins": {"Si149": 0.55}, "localised orbitals over the valence edge of 4H-SiC": [{"eV": 1.03, "spin": "up", "filling": 1.0, "largest_shares": {"Si149": 0.46, "C136": 0.08, "C150": 0.08}}, {"eV": 3.36, "spin": "down", "filling": 0.0, "largest_shares": {"Si149": 0.36, "C136": 0.06}}]}, "top": {"iao_charges": {"H248": -0.1, "H249": -0.01, "Si149": 0.92}, "hirshfeld_spins": {"H249": 0.63, "Si149": 0.12}, "localised orbitals over the valence edge of 4H-SiC": [{"eV": 0.47, "spin": "up", "filling": 1.0, "largest_shares": {"H249": 0.47, "H248": 0.16, "Si149": 0.09}}]}, "end": {"iao_charges": {"H248": -0.09, "H249": 0.01, "Si149": 0.93}, "hirshfeld_spins": {"H249": 0.8}}}, "ends_in_HSE06": {"start": [{"atom": "H248", "bonds_angstrom": {"H249": 0.743}}, {"atom": "H249", "bonds_angstrom": {"H248": 0.743}}, {"atom": "Si149", "bonds_angstrom": {"C136": 1.822, "C156": 1.88, "C150": 1.916}, "bond_angles_degrees": [102.2, 114.4, 115.7]}], "end": [{"atom": "H248", "bonds_angstrom": {"Si149": 1.476}}, {"atom": "H249", "bonds_angstrom": {}}, {"atom": "Si149", "bonds_angstrom": {"H248": 1.476, "C136": 1.823, "C156": 1.875, "C150": 1.915}, "bond_angles_degrees": [102.1, 106.7, 108.3, 110.8, 113.9, 114.4]}]}, "near_atoms_in_HSE06_angstrom": {"start": {"H249": [-0.58, -0.12, 0.42], "H248": [0.08, -0.46, 0.45], "O205": [-2.34, 0.65, -1.04], "O241": [0.39, -2.4, -1.23], "Si149": [0.9, 0.8, -2.6], "O233": [1.34, 1.05, 2.36], "O206": [2.82, 0.88, -1.14], "O204": [1.11, -1.41, 2.67], "Si177": [0.65, -0.04, 3.3], "O198": [-2.11, -2.42, -1.15], "O231": [-0.94, 0.18, 3.29], "Si181": [2.32, 2.46, -1.01], "C148": [-2.61, 0.23, -2.42], "C154": [1.05, -2.36, -2.53], "C156": [2.68, 0.23, -2.43], "C150": [1.06, 2.7, -2.41], "Si155": [2.77, -1.66, -2.43], "C136": [0.06, 0.22, -4.11], "Si145": [-0.68, 3.52, -2.4], "Si135": [0.1, -1.66, -4.02], "Si129": [-1.66, 0.92, -3.94], "Si137": [3.66, 0.88, -3.97], "Si131": [1.93, 3.35, -4.0], "Si117": [1.0, 0.87, -5.57]}, "top, those over 0.1 Å from the start": {"H249": [0.0, 0.0, 0.0], "H248": [0.24, 0.29, -1.28]}, "end, those over 0.1 Å from the start": {"H249": [-0.6, -0.56, 0.59], "H248": [0.21, 0.28, -1.37]}}, "run_times": ["r²SCAN relaxation in our DFT code (247 atoms): 31 s on 16 vCPUs (AMD EPYC).", "r²SCAN single point with a search for lower states in our DFT code, 5 runs (246 to 248 atoms): 78 to 288 s each on 16 vCPUs (AMD EPYC, Intel Xeon).", "sketches of the reaction's routes from a model of springs: 5 s on 2 vCPUs (AMD EPYC).", "searches for saddles and their ends with a learned potential, and not DFT (248 atoms): 18 s on one shared H100.", "r²SCAN single point in our DFT code, 2 runs (248 atoms): 87 to 105 s each on 16 vCPUs (AMD EPYC, Intel Xeon).", "r²SCAN relaxation of a reaction's end in our DFT code, 5 runs (246 to 248 atoms): 56 to 125 s each on 16 vCPUs (AMD EPYC).", "r²SCAN elastic band in our DFT code (248 atoms): 1,283 s on 16 vCPUs (Intel Xeon).", "HSE06 relaxation in our DFT code (247 atoms): 183 s on 16 vCPUs (AMD EPYC).", "HSE06 single point with a search for lower states in our DFT code, 5 runs (246 to 248 atoms): 26 to 32 s each on one H200.", "HSE06 relaxation of a reaction's end in our DFT code, 3 runs (246 to 248 atoms): 13 to 31 s each on one H200.", "HSE06 elastic band in our DFT code (248 atoms): 133 s on one H200.", "HISS single point with a search for lower states in our DFT code, 5 runs (246 to 248 atoms): 39 to 47 s each on one H200.", "RPBE single point with a search for lower states in our DFT code, 5 runs (246 to 248 atoms): 61 to 195 s each on 16 vCPUs (AMD EPYC, Intel Xeon).", "r²SCAN+rVV10 single point with a search for lower states in our DFT code, 5 runs (246 to 248 atoms): 92 to 196 s each on 16 vCPUs (AMD EPYC, Intel Xeon).", "LC-ωPBE single point with a search for lower states in our DFT code, 5 runs (246 to 248 atoms): 48 to 62 s each on one H200.", "r²SCAN displacements of hydrogen in our DFT code, 3 runs (248 atoms): 372 to 859 s each on 16 vCPUs (AMD EPYC, Intel Xeon)."]}